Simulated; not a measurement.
{"formula": "K4PbF6", "space_group": "R-3c", "property": "Seebeck coefficient against doping and temperature", "of": {"carriers": "holes"}, "method": {"name": "Boltzmann equation at a constant relaxation time, on r²SCAN's bands with spin–orbit coupling", "program": "The DFT code and BoltzTraP2 26.3.1", "known_error": "In our only tests with gaps over 1 eV in r²SCAN, on three oxides and TiCoSb, whose gaps reach 2.2 eV, it fell short of all 14 measured coefficients, typically by a third."}, "notes": ["BoltzTraP2 interpolated the bands from 39 k-points that symmetry leaves distinct, and misses further points near the edges by about 1 meV.", "Each mass is that of one parabolic band with as many holes and the same conductivity or Seebeck coefficient.", "The values without an axis are for grains of all orientations side by side.", "While one sign of carrier conducts, the coefficient depends on how the relaxation time changes with energy, and not on its length. The second set of values has scattering in proportion to the density of states, which in doped crystals missed measurements by more, nearly always falling short, and sometimes had the wrong sign.", "Doping only moves the Fermi level in the static crystal's bands, which is crude at 10²¹ per cm³. Phonon drag and polarons are left out, and whether the crystal can be so doped or so heated isn't calculated.", "The remaining notes are on the crystal's structure and ground state.", "Without spin–orbit coupling, the gap in r²SCAN of a halide of Tl or Pb is typically about 10% too narrow.", "With spin–orbit coupling a gap in r²SCAN is usually too narrow, so it needn't be nearer the real one than the gap without."], "caution": "Some of these results are doubtful; see the notes after them.", "values": {"net_doping_per_cm3": [1e+18, 1e+19, 1e+20, 1e+21], "seebeck_coefficient_microvolt_per_K": {"300 K": [746, 548, 351, 164], "600 K": [797, 599, 400, 200], "900 K": [807, 608, 409, 206]}, "seebeck_coefficient_with_scattering_by_density_of_states_microvolt_per_K": {"300 K": [690, 492, 298, 143], "600 K": [820, 622, 424, 238], "900 K": [845, 647, 448, 250]}, "seebeck_coefficient_by_axis_microvolt_per_K": {"a": {"300 K": [747, 548, 352, 165], "600 K": [797, 599, 400, 200], "900 K": [807, 608, 409, 206]}, "c": {"300 K": [745, 547, 350, 164], "600 K": [797, 599, 400, 200], "900 K": [807, 608, 409, 206]}}, "conductivity_over_relaxation_time_1e18_per_ohm_m_s": {"300 K": [0.0038, 0.038, 0.37, 3.2], "600 K": [0.0025, 0.025, 0.25, 2.3], "900 K": [0.0019, 0.019, 0.19, 1.8]}, "conductivity_over_relaxation_time_by_axis_1e18_per_ohm_m_s": {"a": {"300 K": [0.0038, 0.038, 0.37, 3.2], "600 K": [0.0025, 0.025, 0.25, 2.3], "900 K": [0.002, 0.02, 0.2, 1.8]}, "c": {"300 K": [0.0037, 0.037, 0.37, 3.1], "600 K": [0.0024, 0.024, 0.24, 2.2], "900 K": [0.0019, 0.019, 0.19, 1.8]}}, "fermi_level_below_the_valence_band_top_eV": {"300 K": [-0.16, -0.1, -0.04, 0.02], "600 K": [-0.39, -0.27, -0.15, -0.02], "900 K": [-0.62, -0.44, -0.26, -0.07]}, "conductivity_mass_in_electron_masses": {"300 K": [7.4, 7.4, 7.6, 8.9], "600 K": [11, 11, 11, 12], "900 K": [14, 14, 15, 16]}, "seebeck_mass_in_electron_masses": {"300 K": [7.1, 7.1, 7.1, 7.0], "600 K": [5.3, 5.3, 5.2, 4.8], "900 K": [3.8, 3.8, 3.7, 3.4]}, "highest_power_factor_over_relaxation_time_1e10_W_per_m_K2_s": {"300 K": 8.7, "600 K": 9.1, "900 K": 7.7}, "doping_at_that_power_factor_per_cm3": {"300 K": 9e+20, "600 K": 1e+21, "900 K": 1e+21}, "seebeck_coefficient_at_that_power_factor_microvolt_per_K": {"300 K": 176, "600 K": 200, "900 K": 206}, "gap_of_these_bands_eV": 4.68}, "structure": {"cell": {"a": 10.589, "c": 13.118}, "sites": [["K", "6a", 0, 0, 0.25], ["K", "18e", 0.3578, 0, 0.25], ["Pb", "6b", 0, 0, 0], ["F", "36f", 0.0301, 0.1955, 0.3897]], "relaxed_in": "r²SCAN", "starting_structure": "a calculated one from the Materials Cloud three-dimensional crystals database, as copied in the data set Massive Atomic Diversity"}, "ground_state": {"method": "r²SCAN", "program": "dft", "energy_above_hull_meV_per_atom": 57, "magnetic_order": "none"}, "notes_on_the_results": {"notes": ["The holes are so heavy that they may hop rather than move in bands, which the calculation assumes.", "The bands have a gap of 4.68 eV, against a gap of 5.30 eV without spin–orbit coupling.", "Within 0.3 eV of their top, the valence bands have maxima at the zone-boundary point k = (0, 0, 1.5) (one valley, shared by 2 bands, 0.01 eV lower). Here k is in the reciprocal axes of the conventional cell. Valleys with a barrier of under 15 meV between them count as one.", "The highest power factor is sought among the dopings of 10¹⁷ to 10²¹ per cm³ that give the coefficient the carriers' own sign, and leave the Fermi level within 0.5 eV of the gap. At 600 and 900 K it is still rising at one of those limits."]}, "run_times": {"this_property": ["r²SCAN+SOC single point with band energies, 2 runs (22 atoms, 3×3×3 k-mesh): 21 s (bands at 16 k-points) and 71 s (bands at 43 k-points) on 16 vCPUs (Intel Xeon).", "BoltzTraP2, band interpolation and Boltzmann transport (22 atoms, 6 bands, 39 irreducible k-points): 4 s on 4 vCPUs (AMD EPYC).", "BoltzTraP2, band interpolation and search for valleys (22 atoms, 6 bands, 39 irreducible k-points): 2 s on 4 vCPUs (AMD EPYC).", "Together these used 25 vCPU-minutes."]}}